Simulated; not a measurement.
{"formula": "Mg2GaSbN4", "space_group": "Pmn2_1", "property": "Seebeck coefficient against doping and temperature", "of": {"carriers": "holes"}, "method": {"name": "Boltzmann equation at a constant relaxation time, on r²SCAN's bands with spin–orbit coupling", "program": "The DFT code and BoltzTraP2 26.3.1"}, "notes": ["BoltzTraP2 interpolated the bands from 197 k-points that symmetry leaves distinct, and misses further points near the edges by about 1 meV.", "Each mass is that of one parabolic band with as many holes and the same conductivity or Seebeck coefficient.", "The values without an axis are for grains of all orientations side by side.", "While one sign of carrier conducts, the coefficient depends on how the relaxation time changes with energy, and not on its length. The second set of values has scattering in proportion to the density of states, which in doped crystals missed measurements by more, nearly always falling short, and sometimes had the wrong sign.", "Doping only moves the Fermi level in the static crystal's bands, which is crude at 10²¹ per cm³. Phonon drag and polarons are left out, and whether the crystal can be so doped or so heated isn't calculated.", "The remaining notes are on the crystal's structure and ground state.", "The gap in r²SCAN is typically 20 to 30% too narrow, by our tests."], "caution": "Some of these results are doubtful; see the notes after them.", "structure": {"cell": {"a": 6.55, "b": 5.872, "c": 5.34}, "sites": [["Mg", "4b", 0.2497, 0.1658, 0], ["Ga", "2a", 0, 0.3377, 0.4949], ["Sb", "2a", 0, 0.6579, 0.9945], ["N", "2a", 0, 0.3436, 0.1298], ["N", "2a", 0, 0.6499, 0.6212], ["N", "4b", 0.2482, 0.1757, 0.6063]], "relaxed_in": "r²SCAN", "starting_structure": "a calculated one from the Alexandria database"}, "values": {"net_doping_per_cm3": [1e+18, 1e+19, 1e+20, 1e+21], "seebeck_coefficient_microvolt_per_K": {"300 K": [654, 457, 266, 110], "600 K": [762, 563, 367, 184], "900 K": [814, 616, 418, 226]}, "seebeck_coefficient_with_scattering_by_density_of_states_microvolt_per_K": {"300 K": [586, 389, 201, 58], "600 K": [689, 490, 295, 119], "900 K": [748, 550, 353, 166]}, "seebeck_coefficient_by_axis_microvolt_per_K": {"a": {"300 K": [643, 446, 255, 108], "600 K": [758, 559, 364, 184], "900 K": [810, 612, 414, 222]}, "b": {"300 K": [689, 491, 296, 127], "600 K": [791, 593, 396, 209], "900 K": [850, 652, 454, 262]}, "c": {"300 K": [693, 495, 298, 107], "600 K": [763, 565, 367, 174], "900 K": [813, 615, 417, 224]}}, "conductivity_over_relaxation_time_1e18_per_ohm_m_s": {"300 K": [0.016, 0.16, 1.6, 15], "600 K": [0.014, 0.14, 1.4, 13], "900 K": [0.012, 0.12, 1.2, 11]}, "conductivity_over_relaxation_time_by_axis_1e18_per_ohm_m_s": {"a": {"300 K": [0.038, 0.38, 3.6, 30], "600 K": [0.031, 0.3, 3.0, 28], "900 K": [0.026, 0.26, 2.6, 24]}, "b": {"300 K": [0.0032, 0.032, 0.33, 3.6], "600 K": [0.0035, 0.035, 0.35, 3.6], "900 K": [0.0035, 0.035, 0.35, 3.5]}, "c": {"300 K": [0.0081, 0.081, 0.84, 9.5], "600 K": [0.0081, 0.081, 0.81, 7.7], "900 K": [0.0069, 0.069, 0.69, 6.5]}}, "fermi_level_below_the_valence_band_top_eV": {"300 K": [-0.13, -0.07, -0.01, 0.09], "600 K": [-0.33, -0.21, -0.09, 0.06], "900 K": [-0.55, -0.37, -0.19, 0.01]}, "conductivity_mass_in_electron_masses": {"300 K": [1.7, 1.7, 1.8, 1.9], "600 K": [2.0, 2.0, 2.0, 2.2], "900 K": [2.3, 2.3, 2.4, 2.5]}, "seebeck_mass_in_electron_masses": {"300 K": [3.5, 3.5, 3.6, 4.0], "600 K": [4.0, 4.0, 4.0, 4.2], "900 K": [4.0, 4.0, 4.0, 4.0]}, "highest_power_factor_over_relaxation_time_1e10_W_per_m_K2_s": {"300 K": 18, "600 K": 44, "900 K": 58}, "doping_at_that_power_factor_per_cm3": {"300 K": 1e+21, "600 K": 1e+21, "900 K": 1e+21}, "seebeck_coefficient_at_that_power_factor_microvolt_per_K": {"300 K": 112, "600 K": 184, "900 K": 226}, "gap_of_these_bands_eV": 1.86}, "ground_state": {"method": "r²SCAN", "program": "dft", "energy_above_hull_meV_per_atom": 3, "magnetic_order": "none"}, "notes_on_the_results": {"notes": ["The bands have a gap of 1.86 eV, against a gap of 1.86 eV without spin–orbit coupling.", "Within 0.3 eV of their top, the valence bands have maxima at Γ (one valley), at Γ (one valley, 0.04 eV lower), at the zone-boundary point k = (0, 0.5, 0) (one valley, 0.13 eV lower), at Γ (one valley, 0.15 eV lower) and further off at other points. Here k is in the reciprocal axes of the conventional cell. Valleys with a barrier of under 15 meV between them count as one.", "The highest power factor is sought among the dopings of 10¹⁷ to 10²¹ per cm³ that give the coefficient the carriers' own sign, and leave the Fermi level within 0.5 eV of the gap. At 600 and 900 K it is still rising at one of those limits."], "on_the_method": {"known_error": "In our only tests with gaps over 1 eV in r²SCAN, on three oxides and TiCoSb, whose gaps reach 2.2 eV, it fell short of all 14 measured coefficients, typically by a third."}}, "run_times": {"this_property": ["r²SCAN+SOC single point with band energies, 4 runs (16 atoms, 48 k-points): from 16 s (bands at 4 k-points) to 55 s (bands at 109 k-points) on 16 vCPUs (AMD EPYC), summing to 2.4 min.", "BoltzTraP2, band interpolation and Boltzmann transport (16 atoms, 18 bands, 197 irreducible k-points): 13 s on 4 vCPUs (AMD EPYC).", "BoltzTraP2, band interpolation and search for valleys (16 atoms, 18 bands, 197 irreducible k-points): 9 s on 4 vCPUs (AMD EPYC).", "Together these used 40 vCPU-minutes."]}}